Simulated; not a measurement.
{"material": "amorphous SiO₂/largely crystalline HfO₂ with an oxide layer of 75% Nd and 25% Dy", "family": "dipole layers between amorphous silica and largely crystalline hafnia", "design": {"dopant": "Dy", "codopant": "Nd", "share": 75}, "added_cations_1e14_per_cm2": {"Dy": 1.81, "Nd": 5.44}, "method": "Learned potentials made this structure. NEP89 quenched the two films, and PET-MAD relaxed them, and then, with every mass set to 25 u, melted the middle of the stack at 5000 K, held it at 3200 K for 4.5 ps, cooled it to 1400 K in 9 ps and then to 100 K, and relaxed it. r²SCAN in our DFT code at 500 eV (PAW, Γ point, dipole correction) then relaxed it for up to 12 steps, towards 0.12 eV/Å. Atoms tagged 0 stayed where the potentials put them, and those tagged 2 moved as one body. The undoped stacks' and crystalline oxides' values were calculated beforehand in our DFT code, with the same PAW files. A threshold shift is the vacuum step of a blank, which is the same stack with a layer of HfO₂, less this stack's. The learned potential is poor for open 4f shells, so it melted Y in place of Dy, and only the DFT relaxation tells the two apart. There Dy is trivalent, with its 4f electrons held in the core, so their levels are left out of the gap. The learned potential is poor for open 4f shells, so it melted La in place of Nd, and only the DFT relaxation tells the two apart. There Nd is trivalent, with its 4f electrons held in the core, so their levels are left out of the gap.", "check_against_measurements": "This method missed its check: for six elements, differences between mean shifts were 0.32 V off, where 0.25 was allowed and predicting no change gives 0.44. That supports a large change's direction, and not its size. The other quantities are unchecked. Measured with Dy alone, in other stacks: about −0.25 V from a 1 nm cap, of which an unknown share reached the interface (Van Elshocht et al., Journal of Vacuum Science and Technology B 27, 209, 2009). No measured shift was compared for Nd.", "limits": "There is no silicon channel, gate metal or fixed charge, and the layer was put at the interface by hand. The potentials have no explicit long-range electrostatics. PET-MAD's energies favour large dipoles more than r²SCAN's do, so it probably exaggerates differences between layers. The slab's free faces can set its gap. The melt's height is fixed by an assumed volume for each oxide, which the added thickness mostly repeats.", "note": "This is one small glass. Its step scatters from glass to glass by 0.6 to 1.2 V, depending on the layer, so only the mean of many is a prediction. A state's shares are as our DFT code divides it among the atoms, and another division would give other shares.", "caution": "Some of these results are doubtful; see the notes after them.", "zero_of_the_shifts": "The blank only adds HfO₂ to HfO₂, which should shift nothing, yet its vacuum step lies 0.26 ± 0.05 V from that of the stack with no layer, for an unknown cause. So the zero of these shifts is unsure by about that much, and those from the blank were mostly more negative than the measured ones.", "threshold_shift_of_all_cells_V": {"mean": -0.584, "standard_error": 0.072, "cells": 128, "mean_from_the_stack_with_no_layer": -0.319}, "r2SCAN": {"vacuum_step_hafnia_less_silica_eV": -0.62, "slab_gap_eV": 4.103, "highest_filled_state_shares": {"O": 0.95, "Si": 0.02, "Hf": 0.01, "Nd": 0.03, "Dy": 0.0}, "lowest_empty_state_shares": {"O": 0.65, "Si": 0.15, "Hf": 0.03, "Nd": 0.15, "Dy": 0.02}, "threshold_shift_V": -0.482, "largest_force_left_eV_per_angstrom": 0.555, "dopants": {"Dy": {"effective_coordination_number": 5.21, "oxygen_bond_angstrom": 2.289, "share_of_its_oxygens_on_Si": 0.3, "share_of_its_oxygens_on_Hf": 0.6}, "Nd": {"effective_coordination_number": 5.5, "oxygen_bond_angstrom": 2.396, "share_of_its_oxygens_on_Si": 0.59, "share_of_its_oxygens_on_Hf": 0.44}}, "Si_O_Si_bridges": 42, "oxygens_on_one_Si": 13, "O_O_bonds": 0}, "structure_from_the_learned_potentials": {"cell_angstrom": [10.5, 10.5, 29.0], "elements": "O Si O Si O O Si Si O Si O Si O O O O Si O O O O Si Si O O O Si O O O O O Si O O O O Si O O O O Si O O Si Si Si O O O Si O O Si O O O O O O Si Si O O O O O Si Si Si Si O O O O O Hf O Hf O Hf O O O O Hf O O O Hf O O O Hf Hf O O O O O Hf O O O Hf O O O O O Hf Hf Hf Hf Hf Hf O O Hf O O O O Hf Hf O Hf O O Hf O Hf O O O O Hf Hf Hf O O O O Nd O O Nd Nd Nd O O O O O Nd Dy O Dy O O O O Nd", "tags": "11000111100000111010100001100110101010001001010000001100100111111111110012121112111122121221121111122122122212211212212221221212222211112212121111111111111111111111", "positions_angstrom": [[2.494, 10.318, 12.676], [6.042, 2.76, 10.805], [5.775, 4.204, 5.334], [0.482, 7.724, 5.978], [7.397, 4.171, 7.344], [2.459, 3.543, 9.673], [7.022, 0.142, 11.222], [2.412, 9.509, 15.096], [4.754, 3.671, 10.678], [7.151, 4.893, 5.898], [1.87, 5.605, 8.213], [2.647, 4.184, 8.224], [4.549, 8.046, 6.236], [10.038, 4.964, 7.209], [6.878, 2.592, 9.434], [5.385, 6.812, 10.896], [6.395, 6.508, 9.676], [0.224, 9.252, 5.433], [7.37, 5.233, 10.132], [6.677, 8.81, 7.348], [6.666, 9.543, 12.324], [1.114, 0.074, 5.886], [10.056, 5.0, 5.578], [2.691, 8.866, 8.139], [0.391, 0.531, 7.254], [3.426, 8.474, 14.222], [2.295, 4.339, 14.969], [0.072, 7.45, 7.553], [1.223, 1.496, 5.105], [10.43, 6.249, 9.805], [0.484, 1.428, 11.74], [8.544, 4.627, 5.074], [1.974, 9.137, 9.563], [0.797, 4.043, 5.098], [3.021, 2.114, 11.773], [3.434, 2.932, 5.389], [6.915, 10.18, 9.682], [5.918, 7.465, 6.867], [4.088, 4.281, 7.488], [10.306, 6.548, 5.096], [5.766, 1.235, 11.325], [8.363, 1.619, 7.439], [0.286, 5.98, 8.234], [9.286, 3.418, 11.005], [2.669, 10.062, 5.939], [0.415, 7.583, 10.651], [9.507, 0.617, 8.062], [7.537, 9.067, 8.694], [5.611, 6.534, 8.159], [2.092, 7.518, 5.926], [8.942, 9.605, 8.166], [4.738, 3.371, 6.292], [8.407, 0.917, 11.552], [9.877, 1.336, 9.445], [7.131, 2.637, 7.829], [1.788, 3.089, 7.351], [8.349, 5.404, 12.676], [5.706, 2.26, 7.062], [6.842, 6.506, 5.93], [0.355, 8.95, 9.729], [3.261, 0.405, 15.368], [9.632, 1.821, 10.944], [3.179, 3.582, 11.102], [2.733, 4.858, 11.926], [3.851, 4.752, 14.624], [2.154, 7.787, 10.628], [7.566, 7.688, 9.555], [2.336, 0.107, 10.129], [1.994, 0.842, 11.584], [8.087, 4.47, 11.418], [1.808, 2.898, 5.714], [3.081, 8.616, 6.574], [6.56, 5.84, 18.011], [2.061, 8.968, 23.922], [0.1, 2.8, 18.242], [5.562, 8.966, 23.918], [5.535, 2.62, 20.056], [0.465, 6.601, 19.711], [2.136, 7.834, 20.064], [3.812, 2.569, 23.484], [1.685, 5.873, 15.146], [3.842, 1.406, 19.802], [6.516, 0.626, 17.957], [3.783, 5.302, 18.252], [3.814, 4.038, 22.094], [7.314, 4.037, 22.103], [5.567, 4.065, 18.576], [2.07, 6.525, 23.867], [2.07, 0.03, 20.232], [0.311, 4.041, 22.106], [7.311, 2.564, 23.489], [8.921, 5.966, 16.811], [5.604, 0.079, 20.27], [9.061, 6.524, 23.874], [3.845, 6.704, 19.832], [2.133, 9.205, 18.501], [2.066, 2.548, 19.924], [5.554, 7.906, 20.095], [2.322, 8.57, 16.469], [2.065, 3.717, 23.914], [7.316, 1.312, 21.903], [5.629, 9.239, 18.486], [3.82, 6.566, 21.908], [0.304, 1.315, 21.908], [2.083, 5.307, 20.23], [5.564, 5.156, 22.391], [0.309, 9.287, 22.109], [7.315, 6.565, 21.912], [8.848, 3.245, 15.927], [3.81, 9.286, 22.102], [9.06, 3.716, 23.922], [9.142, 4.14, 17.647], [2.106, 3.977, 18.484], [3.813, 7.818, 23.495], [0.445, 1.264, 19.595], [0.311, 7.82, 23.502], [9.062, 5.156, 22.398], [0.939, 0.311, 17.906], [5.563, 1.272, 23.854], [7.312, 7.817, 23.498], [3.811, 1.312, 21.903], [9.058, 0.613, 20.082], [7.314, 9.284, 22.104], [5.563, 6.522, 23.868], [7.326, 7.22, 16.484], [0.31, 2.568, 23.492], [3.908, 2.73, 18.211], [5.563, 10.4, 22.385], [0.314, 6.567, 21.917], [9.06, 8.968, 23.926], [2.06, 10.404, 22.391], [5.559, 3.714, 23.915], [7.18, 6.716, 19.752], [7.694, 3.292, 18.83], [0.558, 5.314, 18.135], [9.055, 5.841, 20.089], [2.06, 1.276, 23.859], [9.06, 10.404, 22.392], [7.198, 1.444, 19.693], [2.065, 5.157, 22.392], [5.907, 3.49, 16.695], [9.058, 1.274, 23.865], [3.897, 7.992, 18.272], [5.734, 8.537, 16.52], [0.176, 7.395, 16.059], [6.925, 3.43, 11.998], [3.881, 0.04, 18.253], [4.658, 0.259, 13.366], [8.126, 7.647, 12.981], [3.617, 6.779, 12.383], [10.24, 7.668, 12.068], [5.568, 5.358, 20.286], [0.848, 9.87, 14.91], [5.739, 1.837, 14.56], [2.153, 3.595, 16.481], [0.644, 1.741, 15.725], [4.893, 1.501, 16.59], [0.349, 8.064, 18.333], [6.79, 3.825, 14.822], [8.578, 8.054, 15.129], [7.521, 8.225, 18.449], [1.47, 3.187, 14.186], [6.362, 6.124, 15.082], [4.064, 6.748, 16.099]]}, "structure_after_r2SCAN": {"cell_angstrom": [10.5, 10.5, 29.0], "elements": "O Si O Si O O Si Si O Si O Si O O O O Si O O O O Si Si O O O Si O O O O O Si O O O O Si O O O O Si O O Si Si Si O O O Si O O Si O O O O O O Si Si O O O O O Si Si Si Si O O O O O Hf O Hf O Hf O O O O Hf O O O Hf O O O Hf Hf O O O O O Hf O O O Hf O O O O O Hf Hf Hf Hf Hf Hf O O Hf O O O O Hf Hf O Hf O O Hf O Hf O O O O Hf Hf Hf O O O O Nd O O Nd Nd Nd O O O O O Nd Dy O Dy O O O O Nd", "tags": "11000111100000111010100001100110101010001001010000001100100111111111110012121112111122121221121111122122122212211212212221221212222211112212121111111111111111111111", "positions_angstrom": [[2.544, 10.474, 12.876], [6.068, 2.793, 10.789], [5.775, 4.204, 5.334], [0.482, 7.724, 5.978], [7.397, 4.171, 7.344], [2.521, 3.448, 9.625], [7.08, 0.186, 11.17], [2.487, 9.929, 14.611], [4.79, 3.713, 10.691], [7.151, 4.893, 5.898], [1.87, 5.605, 8.213], [2.647, 4.184, 8.224], [4.549, 8.046, 6.236], [10.038, 4.964, 7.209], [6.898, 2.608, 9.421], [5.512, 6.81, 10.932], [6.442, 6.5, 9.663], [0.224, 9.252, 5.433], [7.456, 5.244, 10.078], [6.677, 8.81, 7.348], [6.725, 9.575, 12.26], [1.114, 0.074, 5.886], [10.056, 5.0, 5.578], [2.691, 8.866, 8.139], [0.391, 0.531, 7.254], [3.612, 8.697, 13.96], [2.216, 4.811, 14.699], [0.072, 7.45, 7.553], [1.223, 1.496, 5.105], [10.417, 6.259, 9.793], [0.54, 1.426, 11.728], [8.544, 4.627, 5.074], [2.002, 9.117, 9.598], [0.797, 4.043, 5.098], [3.078, 2.159, 11.778], [3.434, 2.932, 5.389], [6.926, 10.211, 9.644], [5.918, 7.465, 6.867], [4.088, 4.281, 7.488], [10.306, 6.548, 5.096], [5.806, 1.259, 11.289], [8.363, 1.619, 7.439], [0.286, 5.98, 8.234], [9.378, 3.429, 10.937], [2.669, 10.062, 5.939], [0.382, 7.604, 10.64], [9.507, 0.617, 8.062], [7.537, 9.067, 8.694], [5.611, 6.534, 8.159], [2.092, 7.518, 5.926], [8.942, 9.605, 8.166], [4.738, 3.371, 6.292], [8.454, 0.961, 11.506], [9.938, 1.337, 9.421], [7.131, 2.637, 7.829], [1.788, 3.089, 7.351], [8.422, 5.326, 12.667], [5.706, 2.26, 7.062], [6.842, 6.506, 5.93], [0.381, 8.972, 9.697], [3.463, 0.713, 15.094], [9.706, 1.832, 10.913], [3.195, 3.624, 11.069], [2.7, 4.957, 11.721], [3.738, 5.359, 14.279], [2.131, 7.778, 10.66], [7.591, 7.695, 9.542], [2.435, 0.024, 10.283], [2.064, 0.883, 11.661], [8.182, 4.473, 11.348], [1.808, 2.898, 5.714], [3.081, 8.616, 6.574], [6.67, 6.285, 17.645], [2.244, 9.393, 23.563], [0.27, 3.236, 17.953], [5.744, 9.391, 23.559], [5.708, 3.046, 19.688], [0.63, 7.049, 19.36], [2.309, 8.272, 19.693], [3.995, 2.993, 23.125], [1.519, 6.286, 14.858], [4.012, 1.838, 19.459], [6.699, 1.057, 17.603], [3.929, 5.751, 17.88], [3.997, 4.463, 21.734], [7.496, 4.462, 21.743], [5.719, 4.493, 18.194], [2.253, 6.95, 23.507], [2.245, 0.448, 19.875], [0.494, 4.466, 21.746], [7.493, 2.989, 23.129], [9.07, 6.4, 16.494], [5.794, 0.507, 19.909], [9.243, 6.949, 23.514], [4.009, 7.134, 19.477], [2.29, 9.64, 18.114], [2.247, 2.98, 19.613], [5.719, 8.338, 19.753], [2.439, 8.97, 16.074], [2.248, 4.142, 23.555], [7.498, 1.736, 21.543], [5.801, 9.672, 18.152], [4.002, 6.991, 21.549], [0.486, 1.74, 21.548], [2.268, 5.748, 19.883], [5.747, 5.58, 22.031], [0.492, 9.711, 21.749], [7.497, 6.989, 21.552], [9.082, 3.584, 15.68], [3.992, 9.711, 21.742], [9.242, 4.14, 23.563], [9.343, 4.608, 17.37], [2.271, 4.408, 18.17], [3.995, 8.242, 23.136], [0.627, 1.698, 19.278], [0.494, 8.244, 23.142], [9.244, 5.581, 22.039], [1.134, 0.778, 17.574], [5.745, 1.697, 23.495], [7.494, 8.241, 23.139], [3.993, 1.736, 21.543], [9.231, 1.044, 19.735], [7.496, 9.708, 21.744], [5.745, 6.947, 23.508], [7.452, 7.62, 16.146], [0.492, 2.993, 23.133], [4.058, 3.174, 17.88], [5.745, 10.825, 22.026], [0.496, 6.992, 21.557], [9.242, 9.392, 23.567], [2.242, 10.828, 22.032], [5.741, 4.139, 23.556], [7.332, 7.134, 19.397], [7.86, 3.746, 18.482], [0.711, 5.745, 17.833], [9.215, 6.258, 19.717], [2.242, 1.701, 23.5], [9.242, 10.829, 22.032], [7.376, 1.886, 19.333], [2.247, 5.582, 22.033], [6.061, 3.903, 16.316], [9.24, 1.698, 23.506], [4.065, 8.438, 17.926], [5.865, 8.963, 16.155], [0.257, 7.951, 15.727], [7.012, 3.447, 11.929], [4.059, 0.475, 17.914], [4.944, 0.352, 13.336], [7.974, 7.599, 12.849], [3.691, 6.798, 12.35], [10.122, 7.739, 11.998], [5.738, 5.779, 19.922], [0.889, 10.32, 14.741], [6.027, 2.037, 14.32], [2.266, 4.034, 16.179], [0.698, 2.157, 15.525], [5.033, 1.901, 16.29], [0.492, 8.518, 17.996], [7.164, 4.02, 14.508], [8.672, 8.451, 14.787], [7.674, 8.645, 18.092], [1.448, 3.613, 13.936], [6.557, 6.564, 14.648], [4.165, 7.286, 15.835]]}, "notes_on_the_results": {"known_limit": "Where our DFT code holds a lanthanide's 4f shell in the core, it uses pslibrary's PAW files with an added f projector. That projector was set by agreement with VASP, so a repeat in VASP isn't wholly independent. "}, "run_times": ["melt and quench of 2 cells with the learned potential PET-MAD, 64 runs (164 atoms): 2,217 to 6,336 s each on 4 vCPUs (AMD EPYC, Intel Xeon).", "r²SCAN relaxation in our DFT code, 128 runs (164 atoms): 153 to 1,060 s each on 16 vCPUs (AMD EPYC, Intel Xeon).", "HSE06 single point in our DFT code, 4 runs (164 atoms): 430 to 1,171 s each on 16 vCPUs (AMD EPYC, Intel Xeon)."]}